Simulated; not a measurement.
{"material": "β-Al₁.₅Ga₀.₅O₃/β-AlGaO₃ on β-AlGaO₃(−201)", "family": "junctions of β-Ga₂O₃'s alloys", "design": {"substrate": "beta-AlGaO3", "face": "-201", "first": "beta-Al1.5Ga0.5O3", "second": "beta-AlGaO3"}, "junction": "β-Al₁.₅Ga₀.₅O₃/β-AlGaO₃ on β-AlGaO₃(−201)", "structure": "β-gallia", "substrate": "β-AlGaO₃", "face": "(−201)", "method": {"program": "dft", "version": "0.2.0 for most permittivities and relaxations of superlattices", "settings": "PAW at 520 eV. Each layer is relaxed in r²SCAN as a strained bulk crystal. Its band edges are those of a dielectric-dependent hybrid, which is PBE0 with its share of exact exchange set once to the inverse of the layer's electronic permittivity in r²SCAN. r²SCAN adds the shifts from a finer k-mesh and from spin–orbit coupling. The potentials at the atoms of an r²SCAN superlattice line up the two layers, whose middles are held while the interfaces relax, and the barriers are the mean of its two interfaces'."}, "check_against_measurements": {"summary": "The barrier for electrons was compared with 10 measured junctions of β-(Al,Ga)₂O₃ on β-Ga₂O₃ (Bhuiyan et al., 2020, 2021 and 2023; Wakabayashi et al., 2018), each a valence offset from photoemission plus measured gaps, with up to 52% Al, which was rounded to eighths. Its mean error was 0.07 eV in a value and 0.12 eV in a change between two junctions, but nine of the ten come from one laboratory and are uncertain by 0.15 to 0.2 eV, and four are on (100), which isn't offered here since its calculated value depends by up to 0.2 eV on where the alloy's cell is cut. The barrier for holes, on which the type of alignment rests, failed its check, and the face's effect, alloys with In or more Al, other substrates and the gaps are unchecked.", "properties": {"barrier for electrons": {"bar": "met", "least_change_taken_as_resolved": "0.2 eV"}}, "failed": {"barrier for holes": "an error in a change of 0.133 eV, against a bar of 0.06 and 0.125 for predicting no change"}}, "warnings": "An alloy is one small ordered cell, the interfaces are undoped, and the atoms don't vibrate. Whether a layer could be grown, or would relax its strain, separate or take another structure, is untested.", "definitions": "The barrier for electrons is the second layer's conduction edge less the first's, and that for holes is the first's valence edge less the second's. Of the four methods, the last is the result, and the only one that the check against measurements speaks of. The substrate only sets the lattice in the plane. Strain is positive under tension, against a lattice that in an alloy is interpolated linearly between calculated ones.", "barriers_from_the_first_layer_into_the_second_eV": {"r²SCAN": {"electrons": -0.366, "holes": -0.046}, "HSE06": {"electrons": -0.333, "holes": -0.072}, "dielectric-dependent hybrid": {"electrons": -0.396, "holes": -0.202}, "that hybrid with spin–orbit coupling": {"electrons": -0.396, "holes": -0.203}}, "calculated_alignment": "straddling (type I)", "layers": [{"material": "β-Al₁.₅Ga₀.₅O₃", "is_an_ordered_model_of_an_alloy": true, "strains_along_the_cell_vectors_in_the_plane_percent": [0.96, 1.09], "principal_strains_in_the_plane_percent": [0.96, 1.09], "strain_along_the_growth_percent": -0.7, "mean_bonds_A": {"Al–O": 1.94, "Al–O in tetrahedra": 1.777, "Ga–O in tetrahedra": 1.843}, "electronic_permittivity_r2scan": 3.17, "share_of_exact_exchange": 0.316, "orbitals_of_the_edges_r2scan": {"valence": {"O 2p": 0.978, "Al 3p": 0.011}, "conduction": {"O 2s": 0.301, "O 2p": 0.082, "Al 3s": 0.267, "Al 3p": 0.015, "Ga 4s": 0.334}}, "gap_eV": {"r²SCAN": 4.362, "HSE06": 5.488, "dielectric-dependent hybrid": 6.933, "that hybrid with spin–orbit coupling": 6.933}, "structure_before_relaxing_A": {"symbols": ["O", "O", "O", "O", "O", "O", "O", "O", "O", "O", "O", "O", "Al", "Al", "Al", "Al", "Al", "Ga", "Al", "Ga"], "cell": [[14.462054, 0.0, 0.0], [0.0, 2.974, 0.0], [3.323559, 0.0, 4.547471]], "positions": [[3.223148, 0.0, 0.986801], [10.454175, 1.487, 0.986801], [12.806998, 0.0, 1.000444], [5.575971, 1.487, 1.000444], [8.053922, 0.0, 1.20508], [15.284949, 1.487, 1.20508], [9.731691, 0.0, 3.342391], [2.500664, 1.487, 3.342391], [4.978615, 0.0, 3.547027], [12.209642, 1.487, 3.547027], [14.562466, 0.0, 3.56067], [7.331439, 1.487, 3.56067], [4.93704, 0.0, 0.027285], [12.168067, 1.487, 0.027285], [12.848574, 0.0, 4.520186], [5.617547, 1.487, 4.520186], [14.44004, 0.0, 1.750776], [7.209013, 1.487, 1.750776], [3.345574, 0.0, 2.796695], [10.576601, 1.487, 2.796695]]}, "structure_after_relaxing_A": {"symbols": ["O", "O", "O", "O", "O", "O", "O", "O", "O", "O", "O", "O", "Al", "Al", "Al", "Al", "Al", "Ga", "Al", "Ga"], "cell": [[14.462054, 0.0, 0.0], [0.0, 2.974, 0.0], [3.376314, 0.0, 4.543312]], "positions": [[3.223745, -0.0, 1.021505], [10.521004, 1.487, 0.945272], [12.887412, 0.0, 0.930351], [5.553717, 1.487, 0.982114], [8.133457, 0.0, 1.15458], [15.278502, 1.487, 1.217307], [9.704912, -0.0, 3.388732], [2.559867, 1.487, 3.326004], [4.950956, -0.0, 3.612961], [12.284652, 1.487, 3.561198], [14.614623, 0.0, 3.521807], [7.317365, 1.487, 3.59804], [4.88246, -0.0, 0.032642], [12.204514, 1.487, -0.01838], [12.955909, 0.0, 4.51067], [5.633855, 1.487, 4.561692], [14.465487, 0.0, 1.725379], [7.223727, 1.487, 1.731551], [3.372882, -0.0, 2.817933], [10.614642, 1.487, 2.81176]]}}, {"material": "β-AlGaO₃", "is_an_ordered_model_of_an_alloy": true, "strains_along_the_cell_vectors_in_the_plane_percent": [0.0, 0.0], "principal_strains_in_the_plane_percent": [0.0, 0.0], "strain_along_the_growth_percent": -0.14, "mean_bonds_A": {"Al–O": 1.932, "Ga–O in tetrahedra": 1.842}, "electronic_permittivity_r2scan": 3.34, "share_of_exact_exchange": 0.299, "orbitals_of_the_edges_r2scan": {"valence": {"O 2p": 0.981, "Ga 4p": 0.007}, "conduction": {"O 2s": 0.309, "O 2p": 0.058, "Al 3s": 0.198, "Ga 4s": 0.426, "Ga 4p": 0.007}}, "gap_eV": {"r²SCAN": 3.95, "HSE06": 5.083, "dielectric-dependent hybrid": 6.335, "that hybrid with spin–orbit coupling": 6.335}, "structure_before_relaxing_A": {"symbols": ["O", "O", "O", "O", "O", "O", "O", "O", "O", "O", "O", "O", "Al", "Al", "Al", "Al", "Ga", "Ga", "Ga", "Ga"], "cell": [[14.462054, 0.0, 0.0], [0.0, 2.974, 0.0], [3.370981, 0.0, 4.613706]], "positions": [[3.233438, 0.0, 1.001174], [10.464465, 1.487, 1.001174], [12.817431, 0.0, 1.015015], [5.586404, 1.487, 1.015015], [8.066489, 0.0, 1.222632], [15.297516, 1.487, 1.222632], [9.766546, 0.0, 3.391074], [2.535519, 1.487, 3.391074], [5.015604, 0.0, 3.598691], [12.246631, 1.487, 3.598691], [14.599597, 0.0, 3.612532], [7.36857, 1.487, 3.612532], [4.937324, 0.0, 0.027682], [12.168351, 1.487, 0.027682], [12.895711, 0.0, 4.586024], [5.664684, 1.487, 4.586024], [14.458297, 0.0, 1.776277], [7.22727, 1.487, 1.776277], [3.374738, 0.0, 2.837429], [10.605765, 1.487, 2.837429]]}, "structure_after_relaxing_A": {"symbols": ["O", "O", "O", "O", "O", "O", "O", "O", "O", "O", "O", "O", "Al", "Al", "Al", "Al", "Ga", "Ga", "Ga", "Ga"], "cell": [[14.462054, 0.0, 0.0], [0.0, 2.974, 0.0], [3.391193, 0.0, 4.607455]], "positions": [[3.250216, -0.0, 0.974133], [10.481243, 1.487, 0.974133], [12.80004, -0.0, 0.975283], [5.569013, 1.487, 0.975283], [8.118379, -0.0, 1.18213], [15.349406, 1.487, 1.18213], [9.734869, 0.0, 3.425325], [2.503841, 1.487, 3.425325], [5.053207, -0.0, 3.632172], [12.284234, 1.487, 3.632172], [14.603032, -0.0, 3.633322], [7.372004, 1.487, 3.633322], [4.919969, -0.0, 0.009762], [12.150996, 1.487, 0.009762], [12.933278, -0.0, 4.597693], [5.702251, 1.487, 4.597693], [14.450998, -0.0, 1.769082], [7.21997, 1.487, 1.769082], [3.40225, -0.0, 2.838372], [10.633277, 1.487, 2.838372]]}}], "superlattice": {"thicknesses_A": {"β-Al₁.₅Ga₀.₅O₃": 13.6, "β-AlGaO₃": 13.8}, "atoms_held": [1, 4, 7, 10, 13, 16, 19, 22, 25, 28, 31, 34, 37, 40, 43, 46, 49, 52, 55, 58, 61, 64, 67, 70, 73, 76, 79, 82, 85, 88, 91, 94, 97, 100, 103, 106, 109, 112, 115, 118], "structure_before_relaxing_A": {"symbols": ["O", "O", "O", "O", "O", "O", "O", "O", "O", "O", "O", "O", "O", "O", "O", "O", "O", "O", "O", "O", "O", "O", "O", "O", "O", "O", "O", "O", "O", "O", "O", "O", "O", "O", "O", "O", "Al", "Al", "Al", "Al", "Al", "Al", "Al", "Al", "Al", "Al", "Al", "Al", "Al", "Al", "Al", "Ga", "Ga", "Ga", "Al", "Al", "Al", "Ga", "Ga", "Ga", "O", "O", "O", "O", "O", "O", "O", "O", "O", "O", "O", "O", "O", "O", "O", "O", "O", "O", "O", "O", "O", "O", "O", "O", "O", "O", "O", "O", "O", "O", "O", "O", "O", "O", "O", "O", "Al", "Al", "Al", "Al", "Al", "Al", "Al", "Al", "Al", "Al", "Al", "Al", "Ga", "Ga", "Ga", "Ga", "Ga", "Ga", "Ga", "Ga", "Ga", "Ga", "Ga", "Ga"], "cell": [[14.462054, 0.0, 0.0], [0.0, 2.974, 0.0], [5.840467, 0.0, 27.452301]], "positions": [[3.223745, 0.0, 1.021505], [6.600059, 0.0, 5.564817], [9.976373, 0.0, 10.108129], [10.521004, 1.487, 0.945272], [13.897318, 1.487, 5.488584], [2.811578, 1.487, 10.031896], [12.887412, 0.0, 0.930351], [1.801672, 0.0, 5.473663], [5.177986, 0.0, 10.016975], [5.553717, 1.487, 0.982114], [8.930031, 1.487, 5.525426], [12.306345, 1.487, 10.068738], [8.133457, 0.0, 1.15458], [11.509771, 0.0, 5.697892], [14.886085, 0.0, 10.241204], [0.816448, 1.487, 1.217307], [4.192762, 1.487, 5.760619], [7.569076, 1.487, 10.303931], [9.704912, 0.0, 3.388732], [13.081226, 0.0, 7.932044], [16.45754, 0.0, 12.475356], [2.559867, 1.487, 3.326004], [5.936181, 1.487, 7.869316], [9.312495, 1.487, 12.412628], [4.950956, 0.0, 3.612961], [8.32727, 0.0, 8.156273], [11.703584, 0.0, 12.699585], [12.284652, 1.487, 3.561198], [15.660966, 1.487, 8.10451], [4.575226, 1.487, 12.647822], [14.614623, 0.0, 3.521807], [3.528883, 0.0, 8.065119], [6.905197, 0.0, 12.608431], [7.317365, 1.487, 3.59804], [10.693679, 1.487, 8.141352], [14.069993, 1.487, 12.684664], [4.88246, 0.0, 0.032642], [8.258774, 0.0, 4.575954], [11.635088, 0.0, 9.119266], [18.044981, 1.487, 27.433921], [1.118774, 1.487, 4.524932], [4.495088, 1.487, 9.068244], [12.955909, 0.0, 4.51067], [16.332223, 0.0, 9.053982], [5.246483, 0.0, 13.597294], [5.633855, 1.487, 4.561692], [9.010169, 1.487, 9.105004], [12.386483, 1.487, 13.648316], [14.465487, 0.0, 1.725379], [3.379747, 0.0, 6.268691], [6.756061, 0.0, 10.812003], [7.223727, 1.487, 1.731551], [10.600041, 1.487, 6.274863], [13.976355, 1.487, 10.818175], [3.372882, 0.0, 2.817933], [6.749196, 0.0, 7.361245], [10.12551, 0.0, 11.904557], [10.614642, 1.487, 2.81176], [13.990956, 1.487, 7.355072], [2.905216, 1.487, 11.898384], [13.379158, 0.0, 14.604069], [16.770351, 0.0, 19.211524], [5.69949, 0.0, 23.818979], [6.148131, 1.487, 14.604069], [9.539324, 1.487, 19.211524], [12.930517, 1.487, 23.818979], [8.466928, 0.0, 14.605219], [11.858121, 0.0, 19.212674], [15.249314, 0.0, 23.820129], [15.697955, 1.487, 14.605219], [4.627094, 1.487, 19.212674], [8.018287, 1.487, 23.820129], [3.785267, 0.0, 14.812066], [7.17646, 0.0, 19.419521], [10.567653, 0.0, 24.026976], [11.016294, 1.487, 14.812066], [14.407487, 1.487, 19.419521], [17.79868, 1.487, 24.026976], [5.401757, 0.0, 17.055261], [8.79295, 0.0, 21.662716], [12.184143, 0.0, 26.270171], [12.632783, 1.487, 17.055261], [16.023976, 1.487, 21.662716], [19.415169, 1.487, 26.270171], [15.182149, 0.0, 17.262108], [18.573342, 0.0, 21.869563], [7.502481, 0.0, 26.477018], [7.951122, 1.487, 17.262108], [11.342315, 1.487, 21.869563], [14.733508, 1.487, 26.477018], [10.26992, 0.0, 17.263258], [13.661113, 0.0, 21.870713], [17.052306, 0.0, 26.478168], [17.500946, 1.487, 17.263258], [6.430085, 1.487, 21.870713], [9.821278, 1.487, 26.478168], [15.048911, 0.0, 13.639698], [3.97805, 0.0, 18.247153], [7.369243, 0.0, 22.854608], [7.817884, 1.487, 13.639698], [11.209077, 1.487, 18.247153], [14.60027, 1.487, 22.854608], [8.600166, 0.0, 18.227629], [11.991359, 0.0, 22.835084], [15.382552, 0.0, 27.442539], [15.831193, 1.487, 18.227629], [19.222386, 1.487, 22.835084], [8.151525, 1.487, 27.442539], [10.117886, 0.0, 15.399018], [13.509079, 0.0, 20.006473], [16.900272, 0.0, 24.613928], [17.348912, 1.487, 15.399018], [6.278051, 1.487, 20.006473], [9.669244, 1.487, 24.613928], [13.531192, 0.0, 16.468308], [16.922385, 0.0, 21.075763], [5.851524, 0.0, 25.683218], [6.300165, 1.487, 16.468308], [9.691358, 1.487, 21.075763], [13.082551, 1.487, 25.683218]]}, "structure_after_relaxing_A": {"symbols": ["O", "O", "O", "O", "O", "O", "O", "O", "O", "O", "O", "O", "O", "O", "O", "O", "O", "O", "O", "O", "O", "O", "O", "O", "O", "O", "O", "O", "O", "O", "O", "O", "O", "O", "O", "O", "Al", "Al", "Al", "Al", "Al", "Al", "Al", "Al", "Al", "Al", "Al", "Al", "Al", "Al", "Al", "Ga", "Ga", "Ga", "Al", "Al", "Al", "Ga", "Ga", "Ga", "O", "O", "O", "O", "O", "O", "O", "O", "O", "O", "O", "O", "O", "O", "O", "O", "O", "O", "O", "O", "O", "O", "O", "O", "O", "O", "O", "O", "O", "O", "O", "O", "O", "O", "O", "O", "Al", "Al", "Al", "Al", "Al", "Al", "Al", "Al", "Al", "Al", "Al", "Al", "Ga", "Ga", "Ga", "Ga", "Ga", "Ga", "Ga", "Ga", "Ga", "Ga", "Ga", "Ga"], "cell": [[14.462054, 0.0, 0.0], [0.0, 2.974, 0.0], [5.840467, 0.0, 27.452301]], "positions": [[3.237936, 0.0, 1.018791], [6.600059, 0.0, 5.564817], [9.973099, 0.0, 10.113293], [10.501825, 1.487, 0.959802], [13.897318, 1.487, 5.488584], [2.813199, 1.487, 10.031055], [12.875669, 0.0, 0.958501], [1.801672, 0.0, 5.473663], [5.176076, 0.0, 10.016659], [5.559239, 1.487, 0.968633], [8.930031, 1.487, 5.525426], [12.309036, 1.487, 10.064146], [8.125246, 0.0, 1.157121], [11.509771, 0.0, 5.697892], [14.889875, 0.0, 10.234979], [0.819662, 1.487, 1.195072], [4.192762, 1.487, 5.760619], [7.568547, 1.487, 10.30977], [9.701121, 0.0, 3.394957], [13.081226, 0.0, 7.932044], [16.465751, 0.0, 12.472814], [2.560396, 1.487, 3.320166], [5.936181, 1.487, 7.869316], [9.309281, 1.487, 12.434864], [4.952867, 0.0, 3.613277], [8.32727, 0.0, 8.156273], [11.715328, 0.0, 12.671435], [12.28196, 1.487, 3.56579], [15.660966, 1.487, 8.10451], [4.569704, 1.487, 12.661302], [14.617897, 0.0, 3.516643], [3.528883, 0.0, 8.065119], [6.891007, 0.0, 12.611145], [7.315743, 1.487, 3.598881], [10.693679, 1.487, 8.141352], [14.089171, 1.487, 12.670133], [4.900035, 0.0, 0.011122], [8.258774, 0.0, 4.575954], [11.635878, 0.0, 9.120811], [18.024043, 1.487, 27.46637], [1.118774, 1.487, 4.524932], [4.493425, 1.487, 9.066958], [12.955118, 0.0, 4.509125], [16.332223, 0.0, 9.053982], [5.228907, 0.0, 13.618814], [5.635518, 1.487, 4.562978], [9.010169, 1.487, 9.105004], [12.407421, 1.487, 13.615867], [14.46897, 0.0, 1.718185], [3.379747, 0.0, 6.268691], [6.751192, 0.0, 10.813562], [7.219593, 1.487, 1.732707], [10.600041, 1.487, 6.274863], [13.98097, 1.487, 10.808659], [3.37775, 0.0, 2.816373], [6.749196, 0.0, 7.361245], [10.122026, 0.0, 11.91175], [10.610026, 1.487, 2.821277], [13.990956, 1.487, 7.355072], [2.90935, 1.487, 11.897229], [13.364243, 0.0, 14.60722], [16.770351, 0.0, 19.211524], [5.702297, 0.0, 23.81341], [6.168273, 1.487, 14.589571], [9.539324, 1.487, 19.211524], [12.929071, 1.487, 23.820046], [8.4806, 0.0, 14.572883], [11.858121, 0.0, 19.212674], [15.251217, 0.0, 23.820579], [15.692064, 1.487, 14.618966], [4.627094, 1.487, 19.212674], [8.015408, 1.487, 23.825562], [3.793876, 0.0, 14.809504], [7.17646, 0.0, 19.419521], [10.564109, 0.0, 24.033317], [11.014119, 1.487, 14.83877], [14.407487, 1.487, 19.419521], [17.797832, 1.487, 24.019619], [5.405301, 0.0, 17.04892], [8.79295, 0.0, 21.662716], [12.175533, 0.0, 26.272733], [12.633632, 1.487, 17.062618], [16.023976, 1.487, 21.662716], [19.417345, 1.487, 26.243467], [15.180246, 0.0, 17.261657], [18.573342, 0.0, 21.869563], [7.488809, 0.0, 26.509354], [7.954002, 1.487, 17.256675], [11.342315, 1.487, 21.869563], [14.7394, 1.487, 26.46327], [10.267113, 0.0, 17.268827], [13.661113, 0.0, 21.870713], [17.067221, 0.0, 26.475017], [17.502393, 1.487, 17.262191], [6.430085, 1.487, 21.870713], [9.801137, 1.487, 26.492665], [15.031047, 0.0, 13.660657], [3.97805, 0.0, 18.247153], [7.368565, 0.0, 22.852953], [7.840012, 1.487, 13.605039], [11.209077, 1.487, 18.247153], [14.602057, 1.487, 22.855963], [8.600845, 0.0, 18.229284], [11.991359, 0.0, 22.835084], [15.400416, 0.0, 27.421579], [15.829407, 1.487, 18.226274], [19.222386, 1.487, 22.835084], [8.129397, 1.487, 27.477198], [10.112177, 0.0, 15.407899], [13.509079, 0.0, 20.006473], [16.904926, 0.0, 24.612641], [17.353298, 1.487, 15.397607], [6.278051, 1.487, 20.006473], [9.665004, 1.487, 24.623073], [13.526538, 0.0, 16.469595], [16.922385, 0.0, 21.075763], [5.857232, 0.0, 25.674337], [6.304406, 1.487, 16.459164], [9.691358, 1.487, 21.075763], [13.078165, 1.487, 25.68463]]}}, "run_times": ["r²SCAN relaxation of a strained layer in the DFT code (20 atoms): 57 s on 16 vCPUs (Intel Xeon).", "r²SCAN bands and permittivity of a strained layer in the DFT code (20 atoms): 24 s on 16 vCPUs (AMD EPYC).", "r²SCAN, HSE06, dielectric-dependent hybrid and spin–orbit levels of a strained layer in the DFT code (20 atoms): 30 s on 16 vCPUs (AMD EPYC).", "r²SCAN relaxation of a strained layer in the DFT code (20 atoms): 27 s on 16 vCPUs (Intel Xeon).", "r²SCAN bands and permittivity of a strained layer in the DFT code (20 atoms): 112 s on 16 vCPUs (AMD EPYC).", "r²SCAN, HSE06, dielectric-dependent hybrid and spin–orbit levels of a strained layer in the DFT code (20 atoms): 102 s on 16 vCPUs (AMD EPYC).", "r²SCAN relaxation of the superlattice (120 atoms): 35 s on 16 vCPUs (AMD EPYC)."]}